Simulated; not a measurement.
{"material": "amorphous SiO₂/largely crystalline HfO₂ with an oxide layer of 50% Ho and 50% Tl", "family": "dipole layers between amorphous silica and largely crystalline hafnia", "design": {"dopant": "Ho", "codopant": "Tl", "share": 50}, "added_cations_1e14_per_cm2": {"Ho": 3.63, "Tl": 3.63}, "method": "Learned potentials made this structure. NEP89 quenched the two films, and PET-MAD relaxed them, and then, with every mass set to 25 u, melted the middle of the stack at 5000 K, held it at 3200 K for 4.5 ps, cooled it to 1400 K in 9 ps and then to 100 K, and relaxed it. r²SCAN in our DFT code at 500 eV (PAW, Γ point, dipole correction) then relaxed it for up to 12 steps, towards 0.12 eV/Å. Atoms tagged 0 stayed where the potentials put them, and those tagged 2 moved as one body. The undoped stacks' and crystalline oxides' values were calculated beforehand in our DFT code, with the same PAW files. A threshold shift is the vacuum step of a blank, which is the same stack with a layer of HfO₂, less this stack's. The learned potential is poor for open 4f shells, so it melted Y in place of Ho, and only the DFT relaxation tells the two apart. There Ho is trivalent, with its 4f electrons held in the core, so their levels are left out of the gap.", "check_against_measurements": "This method missed its check: for six elements, differences between mean shifts were 0.32 V off, where 0.25 was allowed and predicting no change gives 0.44. That supports a large change's direction, and not its size. The other quantities are unchecked. No measured shift was compared for Ho. No measured shift was compared for Tl.", "limits": "There is no silicon channel, gate metal or fixed charge, and the layer was put at the interface by hand. The potentials have no explicit long-range electrostatics. PET-MAD's energies favour large dipoles more than r²SCAN's do, so it probably exaggerates differences between layers. The slab's free faces can set its gap. The melt's height is fixed by an assumed volume for each oxide, which the added thickness mostly repeats.", "note": "This is one small glass. Its step scatters from glass to glass by 0.6 to 1.2 V, depending on the layer, so only the mean of many is a prediction. A state's shares are as our DFT code divides it among the atoms, and another division would give other shares.", "caution": "Some of these results are doubtful; see the notes after them.", "zero_of_the_shifts": "The blank only adds HfO₂ to HfO₂, which should shift nothing, yet its vacuum step lies 0.26 ± 0.05 V from that of the stack with no layer, for an unknown cause. So the zero of these shifts is unsure by about that much, and those from the blank were mostly more negative than the measured ones.", "threshold_shift_of_all_cells_V": {"mean": -0.807, "standard_error": 0.076, "cells": 126, "mean_from_the_stack_with_no_layer": -0.536}, "r2SCAN": {"vacuum_step_hafnia_less_silica_eV": -0.69, "slab_gap_eV": 3.941, "highest_filled_state_shares": {"Si": 0.03, "O": 0.79, "Hf": 0.0, "Tl": 0.17, "Ho": 0.01}, "lowest_empty_state_shares": {"Si": 0.03, "O": 0.38, "Hf": 0.04, "Tl": 0.53, "Ho": 0.02}, "threshold_shift_V": -1.452, "largest_force_left_eV_per_angstrom": 0.118, "dopants": {"Ho": {"effective_coordination_number": 4.77, "oxygen_bond_angstrom": 2.227, "share_of_its_oxygens_on_Si": 0.67, "share_of_its_oxygens_on_Hf": 0.4}, "Tl": {"effective_coordination_number": 2.92, "oxygen_bond_angstrom": 2.591, "share_of_its_oxygens_on_Si": 0.73, "share_of_its_oxygens_on_Hf": 0.45}}, "Si_O_Si_bridges": 38, "oxygens_on_one_Si": 20, "O_O_bonds": 0}, "structure_from_the_learned_potentials": {"cell_angstrom": [10.5, 10.5, 29.0], "elements": "Si Si O O O Si O Si Si O O Si O O Si O O O O O O Si O O Si Si Si Si O O O Si O O O O Si O Si O O O O O Si O O O Si O O Si O Si O O Si O O O Si O Si O O O O O Si O Si O Hf O Hf O O O O O O O O O Hf Hf Hf Hf O O O O O O O Hf Hf Hf O O O O O Hf Hf O O O O Hf O Hf O O O Hf O Hf Hf O Hf O O Hf O O O O Hf Hf Hf O Hf O O O O O Hf O Hf O O O Tl Tl Ho Ho O O O O O Ho O Tl O Tl Ho O", "tags": "1101001110111000010010110100001001100010000000110111110001011111001110111111111111212121212221121122212222212222121221221212122121211121211112221111111111111111", "positions_angstrom": [[5.898, 8.276, 12.499], [5.709, 7.533, 9.443], [6.332, 1.3, 5.094], [4.871, 1.241, 12.041], [5.314, 8.679, 8.301], [4.929, 1.329, 5.947], [2.348, 0.285, 11.729], [7.776, 3.767, 10.457], [4.25, 10.067, 14.339], [9.841, 3.925, 6.821], [6.526, 2.761, 10.811], [6.296, 2.029, 12.327], [3.305, 4.327, 12.074], [1.359, 10.039, 5.34], [8.41, 9.022, 7.288], [3.289, 8.158, 5.521], [5.456, 6.79, 6.317], [7.43, 5.126, 11.204], [3.045, 9.826, 7.533], [9.927, 9.384, 6.859], [4.488, 6.476, 9.909], [8.284, 3.799, 7.282], [3.285, 2.394, 10.253], [0.299, 1.032, 13.407], [10.483, 0.13, 5.986], [8.853, 1.919, 17.174], [7.74, 1.018, 5.868], [6.879, 6.454, 7.012], [4.402, 2.863, 6.028], [0.426, 1.409, 6.856], [0.375, 8.719, 9.435], [3.821, 6.833, 6.3], [3.861, 0.31, 5.257], [5.356, 3.18, 16.591], [9.15, 3.008, 10.916], [8.003, 7.577, 6.683], [0.567, 2.962, 7.247], [3.082, 6.84, 7.778], [2.472, 3.676, 10.899], [7.867, 2.301, 6.855], [8.279, 9.181, 8.88], [9.19, 0.723, 5.114], [6.716, 6.516, 8.631], [3.444, 5.372, 5.673], [4.472, 10.071, 8.307], [1.948, 3.514, 6.673], [7.203, 4.592, 17.719], [4.152, 10.449, 9.837], [2.856, 9.693, 5.903], [5.666, 6.798, 13.158], [7.542, 1.14, 12.758], [3.386, 5.732, 8.96], [6.057, 8.201, 10.862], [5.765, 4.702, 16.948], [8.104, 3.951, 8.874], [0.556, 2.949, 8.865], [3.469, 4.04, 6.623], [2.916, 0.493, 14.191], [7.447, 10.14, 6.65], [6.571, 8.388, 16.177], [3.667, 0.985, 10.999], [1.14, 9.11, 13.642], [10.445, 2.304, 10.228], [9.143, 8.734, 15.155], [3.98, 4.497, 8.128], [5.157, 0.792, 7.481], [2.232, 5.013, 9.849], [10.067, 0.759, 9.896], [1.627, 0.142, 13.255], [7.414, 4.981, 6.587], [9.633, 9.623, 9.917], [7.272, 8.672, 13.222], [7.713, 7.219, 19.7], [8.251, 7.071, 17.718], [7.521, 3.932, 19.676], [7.655, 9.401, 18.88], [2.537, 5.782, 19.858], [9.664, 6.148, 15.553], [2.409, 8.46, 20.237], [2.587, 6.702, 16.043], [6.271, 5.523, 19.94], [9.392, 2.952, 20.258], [2.393, 9.586, 23.898], [5.819, 7.928, 20.29], [2.391, 2.901, 22.372], [9.224, 5.242, 17.245], [5.89, 8.15, 22.378], [7.409, 0.628, 19.998], [4.141, 6.747, 21.892], [6.204, 2.648, 20.319], [9.392, 9.582, 23.903], [7.641, 9.269, 22.085], [2.39, 1.525, 23.845], [9.728, 0.133, 20.016], [4.619, 5.49, 17.832], [4.143, 0.236, 23.47], [3.95, 9.848, 19.409], [8.297, 9.028, 17.001], [2.391, 6.776, 23.848], [0.641, 9.269, 22.082], [0.644, 6.748, 21.891], [7.66, 1.999, 18.378], [0.641, 4.019, 22.079], [5.891, 2.902, 22.372], [7.642, 0.235, 23.471], [2.389, 4.334, 23.899], [7.64, 6.749, 21.892], [1.78, 3.186, 20.102], [4.14, 1.498, 21.888], [7.642, 5.485, 23.471], [0.644, 1.497, 21.887], [9.392, 2.901, 22.372], [9.507, 7.981, 20.298], [5.893, 4.33, 23.901], [1.967, 0.248, 19.322], [4.141, 5.485, 23.473], [7.643, 1.497, 21.888], [5.871, 1.27, 16.635], [0.642, 5.485, 23.47], [9.392, 6.772, 23.845], [0.816, 4.972, 19.995], [4.142, 4.02, 22.084], [0.052, 8.766, 17.602], [9.392, 8.151, 22.376], [8.028, 0.688, 16.388], [4.144, 9.272, 22.081], [9.391, 1.521, 23.841], [4.186, 8.063, 18.312], [2.392, 8.152, 22.375], [0.524, 1.663, 19.63], [0.642, 0.236, 23.468], [4.623, 0.386, 17.789], [4.421, 6.463, 19.72], [0.514, 4.894, 18.023], [5.891, 9.579, 23.906], [9.014, 5.45, 19.58], [9.392, 4.332, 23.899], [5.611, 0.027, 20.225], [4.424, 7.35, 16.432], [5.854, 5.784, 15.724], [0.532, 9.114, 19.526], [5.892, 1.52, 23.84], [7.642, 4.02, 22.082], [5.889, 6.771, 23.847], [1.866, 8.053, 11.295], [10.31, 6.571, 8.673], [0.751, 7.913, 15.563], [7.52, 7.085, 14.702], [1.055, 2.943, 11.284], [3.88, 8.925, 15.411], [5.401, 0.547, 14.918], [9.258, 9.283, 11.416], [10.299, 1.576, 17.757], [8.964, 10.146, 13.296], [8.98, 3.33, 16.411], [2.331, 4.21, 16.361], [6.063, 3.278, 13.321], [9.777, 3.35, 13.567], [5.413, 4.892, 12.147], [4.684, 9.265, 12.959]]}, "structure_after_r2SCAN": {"cell_angstrom": [10.5, 10.5, 29.0], "elements": "Si Si O O O Si O Si Si O O Si O O Si O O O O O O Si O O Si Si Si Si O O O Si O O O O Si O Si O O O O O Si O O O Si O O Si O Si O O Si O O O Si O Si O O O O O Si O Si O Hf O Hf O O O O O O O O O Hf Hf Hf Hf O O O O O O O Hf Hf Hf O O O O O Hf Hf O O O O Hf O Hf O O O Hf O Hf Hf O Hf O O Hf O O O O Hf Hf Hf O Hf O O O O O Hf O Hf O O O Tl Tl Ho Ho O O O O O Ho O Tl O Tl Ho O", "tags": "1101001110111000010010110100001001100010000000110111110001011111001110111111111111212121212221121122212222212222121221221212122121211121211112221111111111111111", "positions_angstrom": [[5.919, 8.288, 12.451], [5.708, 7.528, 9.429], [6.332, 1.3, 5.094], [4.894, 1.265, 12.004], [5.314, 8.679, 8.301], [4.929, 1.329, 5.947], [2.378, 0.317, 11.698], [7.799, 3.788, 10.462], [4.325, 10.032, 14.279], [9.841, 3.925, 6.821], [6.541, 2.797, 10.796], [6.311, 2.047, 12.303], [3.331, 4.318, 12.046], [1.359, 10.039, 5.34], [8.41, 9.022, 7.288], [3.289, 8.158, 5.521], [5.456, 6.79, 6.317], [7.457, 5.145, 11.226], [3.045, 9.826, 7.533], [9.927, 9.384, 6.859], [4.504, 6.457, 9.899], [8.284, 3.799, 7.282], [3.31, 2.405, 10.202], [0.352, 0.906, 13.441], [10.483, 0.13, 5.986], [9.103, 1.682, 16.843], [7.74, 1.018, 5.868], [6.879, 6.454, 7.012], [4.402, 2.863, 6.028], [0.426, 1.409, 6.856], [0.359, 8.73, 9.426], [3.821, 6.833, 6.3], [3.861, 0.31, 5.257], [5.531, 3.018, 16.39], [9.18, 3.039, 10.911], [8.003, 7.577, 6.683], [0.567, 2.962, 7.247], [3.082, 6.84, 7.778], [2.499, 3.672, 10.867], [7.867, 2.301, 6.855], [8.279, 9.181, 8.88], [9.19, 0.723, 5.114], [6.716, 6.516, 8.631], [3.444, 5.372, 5.673], [4.472, 10.071, 8.307], [1.948, 3.514, 6.673], [7.448, 4.403, 17.416], [4.161, 10.448, 9.832], [2.856, 9.693, 5.903], [5.676, 6.815, 13.113], [7.57, 1.17, 12.702], [3.387, 5.732, 8.956], [6.09, 8.199, 10.823], [6.008, 4.538, 16.656], [8.104, 3.951, 8.874], [0.556, 2.949, 8.865], [3.469, 4.04, 6.623], [2.993, 0.466, 14.164], [7.447, 10.14, 6.65], [6.772, 8.185, 15.941], [3.692, 1.009, 10.973], [1.376, 8.994, 13.512], [10.455, 2.304, 10.223], [9.335, 8.514, 14.897], [3.98, 4.497, 8.128], [5.157, 0.792, 7.481], [2.226, 5.016, 9.838], [10.059, 0.772, 9.88], [1.71, 0.075, 13.234], [7.414, 4.981, 6.587], [9.629, 9.639, 9.923], [7.309, 8.659, 13.141], [7.955, 7.01, 19.415], [8.492, 6.869, 17.433], [7.759, 3.737, 19.37], [7.901, 9.195, 18.601], [2.792, 5.548, 19.58], [9.923, 5.962, 15.272], [2.677, 8.22, 19.951], [2.844, 6.52, 15.7], [6.511, 5.313, 19.649], [9.622, 2.708, 19.947], [2.645, 9.367, 23.596], [6.053, 7.733, 19.986], [2.643, 2.683, 22.07], [9.482, 5.052, 16.95], [6.142, 7.932, 22.076], [7.67, 0.426, 19.713], [4.393, 6.528, 21.59], [6.469, 2.432, 20.007], [9.644, 9.363, 23.601], [7.893, 9.05, 21.783], [2.642, 1.306, 23.543], [9.987, -0.098, 19.73], [4.876, 5.353, 17.524], [4.395, 0.017, 23.168], [4.238, 9.628, 19.193], [8.528, 8.807, 16.744], [2.643, 6.557, 23.546], [0.893, 9.05, 21.78], [0.896, 6.529, 21.589], [7.873, 1.746, 18.014], [0.893, 3.8, 21.778], [6.143, 2.683, 22.071], [7.894, 0.016, 23.169], [2.641, 4.115, 23.597], [7.892, 6.53, 21.59], [2.013, 2.964, 19.792], [4.392, 1.279, 21.587], [7.894, 5.266, 23.169], [0.896, 1.278, 21.585], [9.644, 2.682, 22.07], [9.758, 7.762, 19.997], [6.145, 4.111, 23.6], [2.219, 0.021, 19.059], [4.393, 5.267, 23.171], [7.895, 1.278, 21.586], [6.122, 1.145, 16.479], [0.894, 5.266, 23.168], [9.644, 6.553, 23.543], [1.071, 4.754, 19.692], [4.394, 3.801, 21.782], [0.302, 8.533, 17.331], [9.644, 7.932, 22.074], [8.298, 0.474, 16.003], [4.396, 9.053, 21.779], [9.643, 1.302, 23.539], [4.425, 7.878, 18.03], [2.644, 7.933, 22.073], [0.774, 1.429, 19.331], [0.894, 0.017, 23.166], [4.91, 0.221, 17.619], [4.655, 6.268, 19.416], [0.773, 4.73, 17.715], [6.143, 9.361, 23.605], [9.26, 5.231, 19.282], [9.644, 4.113, 23.598], [5.908, -0.201, 20.023], [4.66, 7.202, 16.144], [6.12, 5.588, 15.416], [0.799, 8.884, 19.253], [6.144, 1.301, 23.538], [7.894, 3.801, 21.78], [6.141, 6.552, 23.546], [2.079, 8.171, 11.126], [10.205, 6.514, 8.934], [0.977, 7.724, 15.322], [7.711, 6.948, 14.425], [1.092, 2.922, 11.269], [4.01, 8.868, 15.335], [5.544, 0.464, 14.774], [9.282, 9.322, 11.429], [10.528, 1.316, 17.455], [8.935, 10.169, 13.308], [9.238, 3.123, 16.138], [2.582, 4.064, 15.969], [6.053, 3.286, 13.298], [10.025, 3.343, 13.522], [5.423, 4.896, 12.154], [4.695, 9.272, 12.854]]}, "notes_on_the_results": {"known_limit": "Where our DFT code holds a lanthanide's 4f shell in the core, it uses pslibrary's PAW files with an added f projector. That projector was set by agreement with VASP, so a repeat in VASP isn't wholly independent. "}, "run_times": ["melt and quench of 2 cells with the learned potential PET-MAD, 64 runs (160 atoms): 2,707 to 10,926 s each on 4 vCPUs (AMD EPYC, Intel Xeon).", "r²SCAN relaxation in our DFT code, 126 runs (160 atoms): 123 to 1,698 s each on 16 vCPUs (AMD EPYC, Intel Xeon).", "HSE06 single point in our DFT code, 4 runs (160 atoms): 469 to 783 s each on 16 vCPUs (AMD EPYC, Intel Xeon)."]}